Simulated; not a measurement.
{"formula": "MgSO4·H2O", "space_group": "C2/c", "property": "Seebeck coefficient against doping and temperature", "of": {"carriers": "electrons"}, "method": {"name": "Boltzmann equation at a constant relaxation time, on HSE06's bands with spin–orbit coupling, as our own script fitted them to its levels and r²SCAN's", "program": "The DFT code and BoltzTraP2 26.3.1", "known_error": "In our only tests with gaps over 1 eV in r²SCAN, on three oxides and TiCoSb, whose gaps reach 2.2 eV, it fell short of all 14 measured coefficients, typically by a third."}, "notes": ["BoltzTraP2 interpolated the bands from 124 k-points that symmetry leaves distinct, and misses further points near the edges by about 1 meV.", "Each mass is that of one parabolic band with as many electrons and the same conductivity or Seebeck coefficient.", "The values without an axis are for grains of all orientations side by side. In so low a symmetry the axes are the conductivity's principal ones, which are found anew at each doping and temperature.", "While one sign of carrier conducts, the coefficient depends on how the relaxation time changes with energy, and not on its length. The second set of values has scattering in proportion to the density of states, which in doped crystals missed measurements by more, nearly always falling short, and sometimes had the wrong sign.", "The highest power factor is sought among the dopings of 10¹⁷ to 10²¹ per cm³ that give the coefficient the carriers' own sign, and leave the Fermi level within 0.5 eV of the gap.", "Doping only moves the Fermi level in the static crystal's bands, which is crude at 10²¹ per cm³. Phonon drag and polarons are left out, and whether the crystal can be so doped or so heated isn't calculated.", "The remaining notes are on the crystal's structure and ground state.", "The gap in r²SCAN is typically 20 to 30% too narrow, by our tests."], "caution": "Some of these results are doubtful; see the notes after them.", "structure": {"cell": {"a": 6.783, "b": 7.775, "c": 7.507, "beta": 116.09}, "sites": [["Mg", "4c", 0.25, 0.25, 0], ["H", "8f", 0.0875, 0.0439, 0.7057], ["S", "4e", 0, 0.4113, 0.25], ["O", "4e", 0, 0.8812, 0.25], ["O", "8f", 0.0259, 0.3037, 0.1013], ["O", "8f", 0.1972, 0.477, 0.8466]], "relaxed_in": "r²SCAN", "starting_structure": "a measured one from the Crystallography Open Database"}, "values": {"net_doping_per_cm3": [1e+18, 1e+19, 1e+20, 1e+21], "seebeck_coefficient_microvolt_per_K": {"300 K": [-405, -214, -69, null], "600 K": [-495, -300, -125, null], "900 K": [-548, -352, -167, null]}, "seebeck_coefficient_with_scattering_by_density_of_states_microvolt_per_K": {"300 K": [-356, -172, -46, null], "600 K": [-448, -254, -90, null], "900 K": [-500, -304, -126, null]}, "seebeck_coefficient_by_axis_microvolt_per_K": {"best conducting": {"300 K": [-405, -214, -69, null], "600 K": [-495, -300, -125, null], "900 K": [-548, -352, -167, null]}, "second": {"300 K": [-405, -214, -69, null], "600 K": [-495, -300, -125, null], "900 K": [-548, -351, -167, null]}, "third": {"300 K": [-405, -214, -69, null], "600 K": [-495, -300, -125, null], "900 K": [-548, -352, -167, null]}}, "conductivity_over_relaxation_time_1e18_per_ohm_m_s": {"300 K": [0.055, 0.55, 5.4, null], "600 K": [0.054, 0.54, 5.3, null], "900 K": [0.053, 0.53, 5.2, null]}, "conductivity_over_relaxation_time_by_axis_1e18_per_ohm_m_s": {"best conducting": {"300 K": [0.059, 0.59, 5.7, null], "600 K": [0.058, 0.58, 5.7, null], "900 K": [0.057, 0.57, 5.6, null]}, "second": {"300 K": [0.054, 0.54, 5.3, null], "600 K": [0.053, 0.53, 5.2, null], "900 K": [0.052, 0.52, 5.1, null]}, "third": {"300 K": [0.053, 0.53, 5.1, null], "600 K": [0.052, 0.52, 5.1, null], "900 K": [0.051, 0.51, 5.0, null]}}, "fermi_level_above_the_conduction_band_bottom_eV": {"300 K": [-0.06, 0.01, 0.15, null], "600 K": [-0.17, -0.04, 0.13, null], "900 K": [-0.3, -0.12, 0.11, null]}, "conductivity_mass_in_electron_masses": {"300 K": [0.51, 0.51, 0.53, null], "600 K": [0.52, 0.52, 0.53, null], "900 K": [0.53, 0.53, 0.54, null]}, "seebeck_mass_in_electron_masses": {"300 K": [0.5, 0.5, 0.51, null], "600 K": [0.51, 0.51, 0.51, null], "900 K": [0.51, 0.51, 0.51, null]}, "highest_power_factor_over_relaxation_time_1e10_W_per_m_K2_s": {"300 K": 3.0, "600 K": 8.3, "900 K": 15}, "doping_at_that_power_factor_per_cm3": {"300 K": 3e+19, "600 K": 9e+19, "900 K": 2e+20}, "seebeck_coefficient_at_that_power_factor_microvolt_per_K": {"300 K": -129, "600 K": -132, "900 K": -135}, "gap_of_these_bands_eV": 7.67}, "ground_state": {"method": "r²SCAN", "program": "dft", "energy_above_hull_meV_per_atom": 0, "magnetic_order": "none"}, "notes_on_the_results": {"notes": ["The bands are r²SCAN's, corrected by a fit to HSE06's own levels at 43 k-points. Near the edges the fit misses a point that is left out of it by about 1 meV, on average.", "The bands have a gap of 7.67 eV, against a gap of 6.45 eV in r²SCAN with spin–orbit coupling.", "Within 0.3 eV of their bottom, the conduction bands have minima at Γ (one valley).", "A null Seebeck coefficient at one doping is where the Fermi level would lie over 0.5 eV beyond the gap, which wasn't calculated."]}, "run_times": {"this_property": ["r²SCAN+SOC single point with band energies, 4 runs (18 atoms, 63 k-points): from 9 s (bands at 12 k-points) to 30 s (bands at 70 k-points) on 16 vCPUs (AMD EPYC), summing to 65 s.", "Gaussian-process model of a hybrid's correction to the bands, 3 runs: 1 to 2 s each on 4 vCPUs (AMD EPYC), summing to 4 s.", "HSE06+SOC single point with band energies, 2 runs (18 atoms, 30 k-points, light settings): 51 s (bands at 13 k-points) and 71 s (bands at 18 k-points) on 16 vCPUs (AMD EPYC).", "BoltzTraP2, band interpolation and Boltzmann transport (18 atoms, 7 bands, 124 irreducible k-points): 5 s on 4 vCPUs (AMD EPYC).", "BoltzTraP2, band interpolation and search for valleys (18 atoms, 7 bands, 124 irreducible k-points): 3 s on 4 vCPUs (AMD EPYC).", "Together these used 51 vCPU-minutes."]}}